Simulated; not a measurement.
{"formula": "LaMnIrGe2", "space_group": "I-4m2", "property": "surface energy and work function", "of": {"face": "(0 0 1)", "terminations": ["La, with Ge at 1.34 Å beneath it as cut", "Ge, with MnIr at 1.42 Å beneath it as cut"]}, "method": {"name": "r²SCAN on a slab", "program": "dft", "known_error": "In our r²SCAN tests on four faces of Fe and Ni, work functions were 0.25 to 1.0 eV too low, and Fe's mean surface energy matched measurement; other magnets' are untested."}, "notes": ["The slab was started in the crystal's magnetic order, and no other was tried at the face.", "The surface stress is rough: in our test on one face of a metal, it went from 0.8 to 1.9 N/m with the mesh and the thickness.", "The moments are sizes, for each element's outermost atoms, however deep those lie. Each is within a sphere whose radius is about 0.4 of its atom's shortest bond, so a change in that bond at the face changes the value by that alone.", "The cut breaks 23.3 La–Ge (3.21 Å), 11.6 La–Ir (3.42 Å), 11.6 La–Mn (3.43 Å) and 5.8 Ge–Ge (2.64 Å) bonds per nm², for the two new faces together.", "The slab's two sides differ, so its energy and stress are their means, and any pair of numbers is in the order of the terminations.", "The slab is bare and stoichiometric. A learned potential (PET-OMat) chose its cut and starting positions, from which r²SCAN relaxed it, with its middle held. A reconstruction may have been missed, and no other thickness was tried.", "The values leave out spin–orbit coupling.", "The remaining notes are on the crystal's structure and ground state.", "r²SCAN can give a metal moments that are too large, or that the real one lacks, and can choose the wrong order."], "caution": "The crystal's structure or ground state is in some doubt; see the notes after the results.", "structure": {"cell": {"a": 4.147, "c": 10.955}, "sites": [["La", "2a", 0, 0, 0], ["Mn", "2c", 0, 0.5, 0.25], ["Ir", "2d", 0, 0.5, 0.75], ["Ge", "4e", 0, 0, 0.3793]], "relaxed_in": "r²SCAN", "starting_structure": "a calculated one from the Alexandria database", "slab": {"atoms": 20, "thickness_A": 11.0, "surface_cell": {"a": 4.15, "b": 8.28, "gamma": 90.0}}}, "values": {"mean_surface_energy_J_per_m2": 1.39, "work_function_eV": [2.43, 4.62], "mean_tensile_surface_stress_averaged_over_directions_N_per_m": 0.8, "outer_atoms_move_out_from_slab_middle_A": [{"La": -0.31}, {"Ge": -0.09}], "moment_within_spheres_of_topmost_atoms_μB": [{"Mn": 3.54}, {"Mn": 3.57}], "their_moment_within_spheres_in_the_crystal_μB": [{"Mn": 3.57}, {"Mn": 3.57}]}, "ground_state": {"method": "r²SCAN", "program": "dft", "energy_above_hull_meV_per_atom": 0, "magnetic_order": "antiferromagnetic"}, "notes_on_the_results": {"notes": ["Another cut of this face gives 1.36 J/m².", "The remaining notes are on the crystal's structure and ground state.", "In its magnetic order, a distortion shifts atoms by up to 0.01 Å, which is averaged out in the structure that is given."]}, "run_times": {"this_property": ["The learned potential PET-OMat, first guess at the structure, which DFT may not use (10 atoms): 9 s on 4 vCPUs (AMD EPYC).", "The learned potential PET-OMat, screening and relaxations of candidate slabs, 3 runs (at most 96 atoms): from 51 s (1 face) to 3.1 min (13 faces) on 16 vCPUs (AMD EPYC), summing to 4.8 min.", "r²SCAN relaxation in a fixed cell, 5 runs (spin-polarised, cell with vacuum): from 43 s (20 atoms, 45 k-points, 4 steps) to 6.4 min (40 atoms, 25 k-points, 7 steps) on 16 vCPUs, summing to 14 min.", "r²SCAN single point, 10 runs (spin-polarised): from 51 s (20 atoms, 98 k-points, cell with vacuum) to 5.3 min (20 atoms, 588 k-points) on 16 vCPUs, summing to 30 min.", "Together these used 13 vCPU-hours.", "These runs were for 5 cuts of its faces together."]}}